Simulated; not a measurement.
{"formula": "RuTaO4", "space_group": "I4_1md", "property": "Bader charges", "method": {"name": "r²SCAN, with Bader's analysis of the density", "program": "our DFT code", "known_error": "In our tests on over 100 crystals, our DFT code's and VASP's mean charges of an element differed by 0.01 e in the median, and by about 0.3 e at most, in perchlorates, where our DFT code's match a calculation with all the electrons."}, "notes": ["Sites are numbered by element in the order of the structure's list, and are given only where an element's atoms differ by 0.05 e or more.", "A Bader charge is not an oxidation state: in a salt it's usually smaller, and in an alloy it also counts how the atoms share the space.", "Our own script averages the atoms' charges, and gives any maximum of the density on a bond between two like atoms of a non-metal or metalloid to those atoms.", "Electrons between the atoms, as in an electride, count as an atom's unless the density has a maximum there.", "The values leave out spin–orbit coupling.", "The remaining notes are on the crystal's structure and ground state.", "Without a U, r²SCAN can turn an insulating oxide or halide with moments into a metal.", "The magnetic orders were compared without spin–orbit coupling, which is strong on Ru, and can change which is lowest.", "r²SCAN can give a metal moments that are too large, or that the real one lacks, and can choose the wrong order."], "caution": "The crystal's structure or ground state is in some doubt; see the notes after the results.", "values": {"mean_charges_e": {"Ru": 1.62, "Ta": 2.98, "O": -1.15}, "charges_of_unlike_sites_e": {"O1": -1.21, "O2": -1.09}, "mean_basin_volumes_Å3": {"Ru": 11.5, "Ta": 9.1, "O": 11.7}}, "structure": {"cell": {"a": 6.762, "c": 5.887}, "sites": [["Ru", "4a", 0, 0, 0], ["Ta", "4a", 0, 0, 0.4779], ["O", "8b", 0, 0.2011, 0.7364], ["O", "8b", 0, 0.2097, 0.2547]], "relaxed_in": "r²SCAN", "starting_structure": "a calculated one from the Alexandria database"}, "ground_state": {"method": "r²SCAN", "program": "our DFT code", "energy_above_hull_meV_per_atom": 33, "magnetic_order": "ferromagnetic", "kind_of_order_is_decided_in_this_method": false}, "notes_on_the_results": {"notes": ["The remaining notes are on the crystal's structure and ground state.", "The magnetic order is undecided, since the lowest states are too close to rank with confidence.", "The gap depends on the order: in r²SCAN and on the same k-points, another state, with opposed spins and no net moment, has a gap of 0.33 eV."]}, "run_times": {"this_property": ["Our DFT code, r²SCAN single point with Bader charges (12 atoms, 768 k-points, spin-polarised): 27 s on 16 vCPUs (AMD EPYC)."]}}